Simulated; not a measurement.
{"material": "Al₀.₇₅Ga₀.₂₅As/Ge on GaAs(110)", "family": "junctions between semiconductors of different families", "design": {"substrate": "GaAs", "face": "110", "first": "Al0.75Ga0.25As", "second": "Ge"}, "junction": "Al₀.₇₅Ga₀.₂₅As/Ge on GaAs(110)", "substrate": "GaAs", "face": "110", "method": "VASP. Each layer is strained to the substrate's lattice and relaxed in r²SCAN+rVV10. Its band edges are HSE06's, plus the shift that spin–orbit coupling gives the valence edge in r²SCAN. A superlattice of the two, relaxed in r²SCAN, lines them up. An alloy's conduction edge is the centre of its lowest unfolded valley. Its valence edge comes from the centre of its cell's three top levels, split again by the standard three-band formula, with its parents' calculated splitting under this strain and the cell's own strength of spin–orbit coupling.", "check_against_measurements": {"summary": "Against 14 measured junctions between families, the barrier for holes missed by 0.38 eV on average and by up to 0.75. Ten have germanium or its tin alloy as one side, six of them from one laboratory, and all ten steps came out too large in size. Only two join a III–V to a II–VI, and both came out about 0.2 eV too small. The other two, with silicon and copper chloride, came out 0.6 eV too small, and silicon-rich layers were left out of these rules after that was seen. Ten were measured on (001), where the offset depends on the interface's make-up, and all were calculated on (110). Barriers for electrons missed by 0.34 on average, their changes were no better than predicting none, and the gaps weren't scored.", "properties": {"barrier for holes": {"bar": "missed, with values 0.38 eV off on average against a bar of 0.34, though its error in a change is 0.17 where predicting no change has 0.49", "least_change_taken_as_resolved": "0.65 eV"}}, "failed": {"barrier for electrons": "an error in a change of 0.34 eV, against a bar of 0.17 and 0.33 for predicting no change"}}, "limits": "The atoms are at rest and the interfaces abrupt. Each layer is taken as coherent and uniform, whether or not it could be grown so. This method's gaps are mostly too small, by up to about 0.3 eV in cubic III–V compounds, 0.5 in cubic II–VI ones and 0.9 in ZnO, so it can close a narrow gap that is really open. Real interfaces between families mix and dope each other, which is left out. Against the centre of the top levels in cells of 256 atoms, in r²SCAN without spin–orbit coupling, an alloy's valence edge was mostly within 0.04 eV, but up to 0.12 too low in alloys of very unlike anions, whose highest, partly localised level lay up to 0.18 above it. The small cell also mixes the valleys, so the conduction edge can lie 0.3 eV above the cell's lowest level, and is then uncertain by about 0.1.", "definition": "A barrier is the step in energy that a carrier meets in passing from the first layer into the second, as the mean of the superlattice's two interfaces. For electrons it is the second layer's conduction edge less the first's, and for holes the first layer's valence edge less the second's.", "barriers_eV": {"HSE06": {"electrons": -0.152, "holes": -1.092}, "HSE06 with spin–orbit coupling": {"electrons": -0.152, "holes": -1.092}}, "alignment_as_calculated": "of type I, with both carriers in the second layer, though its smaller barrier is near enough to zero for the method's error to change the type", "first_layer": {"material": "Al0.75Ga0.25As", "cell": "one special quasirandom structure of 32 atoms", "unstrained_a_by_Vegards_law_A": 5.662, "mean_strain_in_plane_percent": -0.19, "strain_along_growth_axis_percent": 0.14, "mean_tensile_stress_in_plane_GPa": -0.4, "mean_bond_lengths_A": {"Al–As": 2.449, "Ga–As": 2.451}, "band_gap_eV": {"HSE06": 2.05, "HSE06 with spin–orbit coupling": 1.954}, "HSE06_valleys_above_conduction_edge_eV": {"X": [0.01, 0.02, 0.0], "Δ": [0.12, 0.12, 0.11], "Γ": [0.43], "L": [0.53, 0.53, 0.52, 0.5]}, "splitting_of_top_two_valence_bands_from_its_parents_under_this_strain_eV": 0.017, "small_cells_own_highest_level_above_the_valence_edge_eV": -0.001, "structure_before_relaxing": {"cell_A": [[7.992, 0.0, 0.0], [0.0, 11.302, 0.0], [0.0, 0.0, 8.017]], "symbols": ["Al", "As", "Al", "As", "Al", "As", "Al", "As", "Al", "As", "Al", "As", "Ga", "As", "Ga", "As", "Al", "As", "Al", "As", "Ga", "As", "Al", "As", "Al", "As", "Al", "As", "Ga", "As", "Al", "As"], "positions_A": [[0.0, 0.0, 1.002], [0.0, 1.413, 3.006], [1.998, 2.826, 3.006], [1.998, 4.238, 1.002], [0.0, 0.0, 5.01], [0.0, 1.413, 7.015], [1.998, 2.826, 7.015], [1.998, 4.238, 5.01], [0.0, 5.651, 1.002], [0.0, 7.064, 3.006], [1.998, 8.476, 3.006], [1.998, 9.889, 1.002], [0.0, 5.651, 5.01], [0.0, 7.064, 7.015], [1.998, 8.476, 7.015], [1.998, 9.889, 5.01], [3.996, 0.0, 1.002], [3.996, 1.413, 3.006], [5.994, 2.826, 3.006], [5.994, 4.238, 1.002], [3.996, 0.0, 5.01], [3.996, 1.413, 7.015], [5.994, 2.826, 7.015], [5.994, 4.238, 5.01], [3.996, 5.651, 1.002], [3.996, 7.064, 3.006], [5.994, 8.476, 3.006], [5.994, 9.889, 1.002], [3.996, 5.651, 5.01], [3.996, 7.064, 7.015], [5.994, 8.476, 7.015], [5.994, 9.889, 5.01]]}, "structure_after_relaxing": {"cell_A": [[7.992, 0.0, 0.0], [0.0, 11.302, 0.0], [0.0, 0.0, 8.018]], "symbols": ["Al", "As", "Al", "As", "Al", "As", "Al", "As", "Al", "As", "Al", "As", "Ga", "As", "Ga", "As", "Al", "As", "Al", "As", "Ga", "As", "Al", "As", "Al", "As", "Al", "As", "Ga", "As", "Al", "As"], "positions_A": [[-0.0, 0.001, 1.001], [0.001, 1.412, 3.007], [1.997, 2.828, 3.007], [1.999, 4.236, 1.003], [-0.001, 0.004, 5.013], [-0.0, 1.414, 7.016], [1.997, 2.828, 7.016], [1.998, 4.235, 5.012], [0.002, 5.65, 1.004], [-0.0, 7.065, 3.006], [2.0, 8.474, 3.009], [1.998, 9.887, 1.004], [0.001, 5.654, 5.012], [-0.003, 7.064, 7.017], [1.999, 8.476, 7.013], [1.995, 9.889, 5.009], [3.996, -0.002, 1.001], [3.995, 1.413, 3.005], [5.994, 2.828, 3.006], [5.993, 4.238, 1.001], [3.995, -0.001, 5.013], [3.996, 1.414, 7.017], [5.994, 2.827, 7.016], [5.994, 4.236, 5.012], [3.994, 5.65, 1.003], [3.997, 7.063, 3.005], [5.992, 8.477, 3.009], [5.994, 9.886, 1.002], [3.995, 5.654, 5.011], [3.998, 7.062, 7.018], [5.992, 8.481, 7.013], [5.996, 9.888, 5.01]]}}, "second_layer": {"material": "Ge", "cell": "four atoms", "unstrained_a_by_Vegards_law_A": 5.65, "mean_strain_in_plane_percent": 0.02, "strain_along_growth_axis_percent": 0.04, "mean_tensile_stress_in_plane_GPa": -0.0, "mean_bond_lengths_A": {"Ge–Ge": 2.447}, "band_gap_eV": {"HSE06": 0.806, "HSE06 with spin–orbit coupling": 0.711}, "HSE06_valleys_above_conduction_edge_eV": {"L": [0.0, 0.0, -0.0, -0.0], "Γ": [0.08], "Δ": [0.24, 0.24, 0.24], "X": [0.44, 0.44, 0.44]}, "r2SCAN_splitting_of_top_two_valence_bands_eV": 0.002, "structure_before_relaxing": {"cell_A": [[3.996, 0.0, 0.0], [0.0, 5.651, 0.0], [0.0, 0.0, 3.995]], "symbols": ["Ge", "Ge", "Ge", "Ge"], "positions_A": [[0.0, 0.0, 0.999], [0.0, 1.413, 2.996], [1.998, 2.826, 2.996], [1.998, 4.238, 0.999]]}, "structure_after_relaxing": {"cell_A": [[3.996, 0.0, 0.0], [0.0, 5.651, 0.0], [0.0, 0.0, 3.997]], "symbols": ["Ge", "Ge", "Ge", "Ge"], "positions_A": [[0.0, 0.0, 0.999], [-0.0, 1.413, 2.998], [1.998, 2.826, 2.998], [1.998, 4.238, 0.999]]}}, "superlattice_before_relaxing": {"cell_A": [[7.992, 0.0, 0.0], [0.0, 11.302, 0.0], [0.0, 0.0, 32.024]], "symbols": ["Al", "As", "Al", "As", "Al", "As", "Al", "As", "Al", "As", "Al", "As", "Ga", "As", "Ga", "As", "Al", "As", "Al", "As", "Ga", "As", "Al", "As", "Al", "As", "Al", "As", "Ga", "As", "Al", "As", "Al", "As", "Al", "As", "Al", "As", "Al", "As", "Al", "As", "Al", "As", "Ga", "As", "Ga", "As", "Al", "As", "Al", "As", "Ga", "As", "Al", "As", "Al", "As", "Al", "As", "Ga", "As", "Al", "As", "Ge", "Ge", "Ge", "Ge", "Ge", "Ge", "Ge", "Ge", "Ge", "Ge", "Ge", "Ge", "Ge", "Ge", "Ge", "Ge", "Ge", "Ge", "Ge", "Ge", "Ge", "Ge", "Ge", "Ge", "Ge", "Ge", "Ge", "Ge", "Ge", "Ge", "Ge", "Ge", "Ge", "Ge", "Ge", "Ge", "Ge", "Ge", "Ge", "Ge", "Ge", "Ge", "Ge", "Ge", "Ge", "Ge", "Ge", "Ge", "Ge", "Ge", "Ge", "Ge", "Ge", "Ge", "Ge", "Ge", "Ge", "Ge", "Ge", "Ge", "Ge", "Ge", "Ge", "Ge"], "positions_A": [[7.991, 0.001, 1.001], [0.001, 1.412, 3.007], [1.997, 2.828, 3.007], [1.999, 4.236, 1.003], [7.991, 0.004, 5.013], [7.992, 1.414, 7.016], [1.997, 2.828, 7.016], [1.998, 4.235, 5.012], [0.002, 5.65, 1.004], [7.992, 7.065, 3.006], [2.0, 8.474, 3.009], [1.998, 9.887, 1.004], [0.001, 5.654, 5.012], [7.989, 7.064, 7.017], [1.999, 8.476, 7.013], [1.995, 9.889, 5.009], [3.996, 11.3, 1.001], [3.995, 1.413, 3.005], [5.994, 2.828, 3.006], [5.993, 4.238, 1.001], [3.995, 11.301, 5.013], [3.996, 1.414, 7.017], [5.994, 2.827, 7.016], [5.994, 4.236, 5.012], [3.994, 5.65, 1.003], [3.997, 7.063, 3.005], [5.992, 8.477, 3.009], [5.994, 9.886, 1.002], [3.995, 5.654, 5.011], [3.998, 7.062, 7.018], [5.992, 8.481, 7.013], [5.996, 9.888, 5.01], [7.991, 0.001, 9.019], [0.001, 1.412, 11.026], [1.997, 2.828, 11.025], [1.999, 4.236, 9.021], [7.991, 0.004, 13.031], [7.992, 1.414, 15.034], [1.997, 2.828, 15.035], [1.998, 4.235, 13.03], [0.002, 5.65, 9.022], [7.992, 7.065, 11.024], [2.0, 8.474, 11.027], [1.998, 9.887, 9.023], [0.001, 5.654, 13.03], [7.989, 7.064, 15.036], [1.999, 8.476, 15.031], [1.995, 9.889, 13.027], [3.996, 11.3, 9.019], [3.995, 1.413, 11.024], [5.994, 2.828, 11.025], [5.993, 4.238, 9.019], [3.995, 11.301, 13.031], [3.996, 1.414, 15.035], [5.994, 2.827, 15.034], [5.994, 4.236, 13.03], [3.994, 5.65, 9.022], [3.997, 7.063, 11.023], [5.992, 8.477, 11.027], [5.994, 9.886, 9.021], [3.995, 5.654, 13.03], [3.998, 7.062, 15.036], [5.992, 8.481, 15.031], [5.996, 9.888, 13.029], [0.0, 0.0, 17.036], [0.0, 1.413, 19.034], [1.998, 2.826, 19.034], [1.998, 4.238, 17.036], [0.0, 0.0, 21.032], [0.0, 1.413, 23.031], [1.998, 2.826, 23.031], [1.998, 4.238, 21.032], [0.0, 0.0, 25.029], [0.0, 1.413, 27.028], [1.998, 2.826, 27.028], [1.998, 4.238, 25.029], [0.0, 0.0, 29.026], [0.0, 1.413, 31.025], [1.998, 2.826, 31.025], [1.998, 4.238, 29.026], [0.0, 5.651, 17.036], [0.0, 7.064, 19.034], [1.998, 8.477, 19.034], [1.998, 9.889, 17.036], [0.0, 5.651, 21.032], [0.0, 7.064, 23.031], [1.998, 8.477, 23.031], [1.998, 9.889, 21.032], [0.0, 5.651, 25.029], [0.0, 7.064, 27.028], [1.998, 8.477, 27.028], [1.998, 9.889, 25.029], [0.0, 5.651, 29.026], [0.0, 7.064, 31.025], [1.998, 8.477, 31.025], [1.998, 9.889, 29.026], [3.996, 0.0, 17.036], [3.996, 1.413, 19.034], [5.994, 2.826, 19.034], [5.994, 4.238, 17.036], [3.996, 0.0, 21.032], [3.996, 1.413, 23.031], [5.994, 2.826, 23.031], [5.994, 4.238, 21.032], [3.996, 0.0, 25.029], [3.996, 1.413, 27.028], [5.994, 2.826, 27.028], [5.994, 4.238, 25.029], [3.996, 0.0, 29.026], [3.996, 1.413, 31.025], [5.994, 2.826, 31.025], [5.994, 4.238, 29.026], [3.996, 5.651, 17.036], [3.996, 7.064, 19.034], [5.994, 8.477, 19.034], [5.994, 9.889, 17.036], [3.996, 5.651, 21.032], [3.996, 7.064, 23.031], [5.994, 8.477, 23.031], [5.994, 9.889, 21.032], [3.996, 5.651, 25.029], [3.996, 7.064, 27.028], [5.994, 8.477, 27.028], [5.994, 9.889, 25.029], [3.996, 5.651, 29.026], [3.996, 7.064, 31.025], [5.994, 8.477, 31.025], [5.994, 9.889, 29.026]]}, "superlattice_after_relaxing": {"cell_A": [[7.992, 0.0, 0.0], [0.0, 11.302, 0.0], [0.0, 0.0, 32.024]], "symbols": ["Al", "As", "Al", "As", "Al", "As", "Al", "As", "Al", "As", "Al", "As", "Ga", "As", "Ga", "As", "Al", "As", "Al", "As", "Ga", "As", "Al", "As", "Al", "As", "Al", "As", "Ga", "As", "Al", "As", "Al", "As", "Al", "As", "Al", "As", "Al", "As", "Al", "As", "Al", "As", "Ga", "As", "Ga", "As", "Al", "As", "Al", "As", "Ga", "As", "Al", "As", "Al", "As", "Al", "As", "Ga", "As", "Al", "As", "Ge", "Ge", "Ge", "Ge", "Ge", "Ge", "Ge", "Ge", "Ge", "Ge", "Ge", "Ge", "Ge", "Ge", "Ge", "Ge", "Ge", "Ge", "Ge", "Ge", "Ge", "Ge", "Ge", "Ge", "Ge", "Ge", "Ge", "Ge", "Ge", "Ge", "Ge", "Ge", "Ge", "Ge", "Ge", "Ge", "Ge", "Ge", "Ge", "Ge", "Ge", "Ge", "Ge", "Ge", "Ge", "Ge", "Ge", "Ge", "Ge", "Ge", "Ge", "Ge", "Ge", "Ge", "Ge", "Ge", "Ge", "Ge", "Ge", "Ge", "Ge", "Ge", "Ge", "Ge"], "positions_A": [[7.992, -0.042, 1.008], [0.001, 1.329, 3.039], [1.998, 2.738, 3.015], [1.999, 4.181, 1.025], [7.991, -0.075, 5.034], [7.992, 1.336, 7.029], [1.997, 2.748, 7.014], [1.998, 4.157, 5.012], [0.0, 5.608, 1.009], [7.992, 6.981, 3.037], [2.0, 8.384, 3.02], [1.998, 9.832, 1.029], [0.001, 5.576, 5.035], [7.988, 6.987, 7.034], [1.999, 8.399, 7.015], [1.994, 9.81, 5.012], [3.996, 11.258, 1.008], [3.996, 1.33, 3.036], [5.994, 2.737, 3.016], [5.994, 4.181, 1.026], [3.995, 11.223, 5.035], [3.996, 1.338, 7.032], [5.994, 2.749, 7.014], [5.994, 4.158, 5.012], [3.996, 5.607, 1.007], [3.997, 6.979, 3.034], [5.992, 8.386, 3.018], [5.994, 9.832, 1.028], [3.995, 5.576, 5.035], [3.999, 6.987, 7.034], [5.993, 8.404, 7.011], [5.997, 9.81, 5.011], [7.991, -0.079, 9.026], [0.0, 1.334, 11.029], [1.998, 2.745, 11.007], [1.999, 4.158, 9.011], [7.993, -0.089, 13.023], [7.991, 1.358, 15.007], [1.996, 2.784, 15.031], [1.998, 4.149, 13.002], [0.002, 5.57, 9.029], [7.992, 6.985, 11.028], [2.0, 8.392, 11.015], [1.998, 9.81, 9.019], [0.003, 5.565, 13.029], [7.996, 7.016, 15.011], [1.999, 8.454, 15.057], [1.994, 9.801, 13.005], [3.996, 11.22, 9.025], [3.996, 1.334, 11.026], [5.994, 2.746, 11.008], [5.993, 4.16, 9.011], [3.993, 11.209, 13.026], [3.996, 1.361, 15.007], [5.995, 2.786, 15.03], [5.994, 4.152, 13.003], [3.994, 5.57, 9.028], [3.996, 6.984, 11.026], [5.993, 8.394, 11.01], [5.994, 9.809, 9.013], [3.993, 5.565, 13.029], [3.991, 7.014, 15.012], [5.992, 8.434, 15.027], [5.997, 9.803, 13.001], [-0.004, 0.021, 17.076], [0.001, 1.511, 19.023], [1.998, 2.925, 19.036], [1.999, 4.264, 16.996], [-0.0, 0.086, 21.019], [0.0, 1.497, 23.02], [1.998, 2.911, 23.035], [1.998, 4.322, 21.038], [0.0, 0.085, 25.019], [0.0, 1.498, 27.017], [1.998, 2.912, 27.036], [1.998, 4.323, 25.034], [0.0, 0.101, 29.019], [0.0, 1.436, 31.063], [1.998, 2.846, 30.976], [1.998, 4.338, 29.032], [0.001, 5.673, 17.073], [-0.002, 7.16, 19.021], [1.998, 8.569, 19.039], [1.998, 9.917, 17.004], [-0.001, 5.735, 21.018], [-0.0, 7.147, 23.019], [1.998, 8.56, 23.034], [1.998, 9.974, 21.037], [0.0, 5.736, 25.02], [0.0, 7.149, 27.017], [1.998, 8.563, 27.036], [1.998, 9.973, 25.033], [0.0, 5.752, 29.021], [0.0, 7.089, 31.065], [1.998, 8.499, 30.978], [1.998, 9.989, 29.032], [4.0, 0.021, 17.073], [3.995, 1.511, 19.022], [5.994, 2.924, 19.034], [5.992, 4.265, 16.994], [3.996, 0.085, 21.018], [3.996, 1.497, 23.02], [5.994, 2.91, 23.035], [5.994, 4.321, 21.037], [3.996, 0.085, 25.02], [3.996, 1.498, 27.017], [5.994, 2.912, 27.036], [5.994, 4.322, 25.034], [3.996, 0.101, 29.02], [3.996, 1.437, 31.065], [5.994, 2.846, 30.976], [5.994, 4.338, 29.032], [3.995, 5.674, 17.075], [3.998, 7.161, 19.022], [5.994, 8.576, 19.039], [5.993, 9.909, 16.995], [3.996, 5.735, 21.018], [3.996, 7.147, 23.019], [5.994, 8.561, 23.035], [5.994, 9.974, 21.039], [3.996, 5.736, 25.02], [3.996, 7.149, 27.017], [5.994, 8.563, 27.036], [5.994, 9.973, 25.035], [3.996, 5.752, 29.021], [3.996, 7.09, 31.064], [5.994, 8.498, 30.977], [5.994, 9.989, 29.032]]}, "run_times": ["r²SCAN+rVV10 relaxation of a strained layer in VASP, 2 runs (4 to 32 atoms): 121 to 367 s each on 16 vCPUs (AMD EPYC).", "r²SCAN and HSE06 levels of a strained layer in VASP, 2 runs (4 to 32 atoms): 413 to 555 s each on 16 vCPUs (AMD EPYC).", "r²SCAN levels of a strained layer, without and with spin–orbit coupling, in VASP, 2 runs (4 to 32 atoms): 45 to 401 s each on 16 vCPUs (AMD EPYC).", "r²SCAN relaxation of the superlattice in VASP (128 atoms): 1,122 s on 60 vCPUs (Intel Xeon)."]}